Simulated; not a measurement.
{"formula": "AgPdAuF6", "space_group": "P4_2nm", "property": "Bader charges", "method": {"name": "r²SCAN, with Bader's analysis of the density", "program": "our DFT code", "known_error": "In our tests on over 100 crystals, our DFT code's and VASP's mean charges of an element differed by 0.01 e in the median, and by about 0.3 e at most, in perchlorates, where our DFT code's match a calculation with all the electrons."}, "notes": ["A Bader charge is not an oxidation state: in a salt it's usually smaller, and in an alloy it also counts how the atoms share the space.", "Our own script averages the atoms' charges, and gives any maximum of the density on a bond between two like atoms of a non-metal or metalloid to those atoms.", "The values leave out spin–orbit coupling.", "The remaining notes are on the crystal's structure and ground state.", "r²SCAN puts Cu's and Ag's filled d levels too high, so such a compound's gap is typically 1 to 2 eV too narrow, and can close.", "With spin–orbit coupling a gap in r²SCAN is usually too narrow, so it needn't be nearer the real one than the gap without."], "values": {"mean_charges_e": {"Ag": 0.94, "Pd": 1.71, "Au": 0.97, "F": -0.6}, "mean_basin_volumes_Å3": {"Ag": 19.0, "Pd": 11.5, "Au": 21.3, "F": 13.9}}, "structure": {"cell": {"a": 5.067, "c": 10.548}, "sites": [["Ag", "2a", 0, 0, 0], ["Pd", "2a", 0, 0, 0.3348], ["Au", "2a", 0, 0, 0.6713], ["F", "4c", 0.1831, 0.1831, 0.475], ["F", "4c", 0.1873, 0.1873, 0.1959], ["F", "4c", 0.2267, 0.2267, 0.8346]], "relaxed_in": "r²SCAN", "starting_structure": "a calculated one from the Alexandria database"}, "ground_state": {"method": "r²SCAN", "program": "our DFT code", "energy_above_hull_meV_per_atom": 100, "magnetic_order": "none"}, "run_times": {"this_property": ["Our DFT code, r²SCAN single point with Bader charges (18 atoms, 144 k-points): 33 s on 4 vCPUs (AMD EPYC)."]}}